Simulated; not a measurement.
{"formula": "MgTiRhZn", "space_group": "F-43m", "property": "Bader charges", "method": {"name": "r²SCAN, with Bader's analysis of the density", "program": "our DFT code", "known_error": "In our tests on over 100 crystals, our DFT code's and VASP's mean charges of an element differed by 0.01 e in the median, and by about 0.3 e at most, in perchlorates, where our DFT code's match a calculation with all the electrons."}, "notes": ["A Bader charge is not an oxidation state: in a salt it's usually smaller, and in an alloy it also counts how the atoms share the space.", "Our own script averages the atoms' charges, and gives any maximum of the density on a bond between two like atoms of a non-metal or metalloid to those atoms.", "Electrons between the atoms, as in an electride, count as an atom's unless the density has a maximum there."], "structure": {"cell": {"a": 6.233}, "sites": [["Mg", "4a", 0, 0, 0], ["Ti", "4b", 0.5, 0.5, 0.5], ["Rh", "4c", 0.25, 0.25, 0.25], ["Zn", "4d", 0.75, 0.75, 0.75]], "relaxed_in": "r²SCAN", "starting_structure": "a calculated one from the Alexandria database"}, "values": {"mean_charges_e": {"Mg": 1.58, "Ti": 1.34, "Rh": -2.1, "Zn": -0.82}, "mean_basin_volumes_Å3": {"Mg": 5.2, "Ti": 10.8, "Rh": 26.1, "Zn": 18.4}}, "ground_state": {"method": "r²SCAN", "program": "our DFT code", "energy_above_hull_meV_per_atom": 87, "magnetic_order": "none"}, "run_times": {"this_property": ["Our DFT code, r²SCAN single point with Bader charges (4 atoms, 15×15×15 k-mesh): 20 s on 4 vCPUs (Intel Xeon)."]}}